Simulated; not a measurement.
{"formula": "LiTaO2", "space_group": "P6_3/mmc", "property": "band gap", "method": {"name": "HSE06, without phonons or spin–orbit coupling, but for the values that name the coupling", "program": "dft", "known_error": "In our tests on 25 oxides of early transition metals to which it gave 2 to 4 eV, HSE06 missed the measured gap, mostly an edge of absorption, by 0.4 eV on average, and was usually too wide."}, "notes": ["The change that spin–orbit coupling makes to the gap is from HSE06 made self-consistent with it."], "values": {"band_gap_eV": 2.71, "gap_type": "direct", "valence_top_at": "Γ", "conduction_bottom_at": "Γ", "least_direct_gap_eV": 2.71, "band_gap_with_spin_orbit_eV": 2.47, "least_direct_gap_with_spin_orbit_eV": 2.47}, "structure": {"cell": {"a": 2.891, "c": 10.481}, "sites": [["Li", "2a", 0, 0, 0], ["Ta", "2c", "1/3", "2/3", 0.25], ["O", "4f", "1/3", "2/3", 0.6227]], "relaxed_in": "r²SCAN", "starting_structure": "a calculated one from the Alexandria database"}, "ground_state": {"method": "r²SCAN", "program": "dft", "energy_above_hull_meV_per_atom": 0, "band_gap_eV": 2.13, "band_gap_with_spin_orbit_eV": 1.91, "magnetic_order": "none"}, "run_times": {"this_property": ["HSE06 single point with band energies (8 atoms, 192 k-points, bands at 3 k-points): 31 s on 16 vCPUs (AMD EPYC).", "HSE06 single point (8 atoms, 72 k-points): 8 s on 16 vCPUs (AMD EPYC).", "HSE06+SOC single point (8 atoms, 72 k-points): 27 s on 16 vCPUs (Intel Xeon).", "Together these used 18 vCPU-minutes."]}}